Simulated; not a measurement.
{"formula": "RbSrRhF6", "space_group": "Imma", "property": "band gap", "method": {"name": "HSE06, without phonons or spin–orbit coupling, but for the values that name the coupling", "program": "dft", "known_error": "In our tests on 13 compounds of Ru, Rh or Os without moments, to which it gave under 2.3 eV, HSE06's gap was always wider than the measured one, by 0.35 eV on average."}, "notes": ["If this gap lies between the filled and the empty d levels of Rh, excitations within that shell can absorb light far below it.", "Coordinates of k are in the reciprocal axes of the conventional cell."], "values": {"band_gap_eV": 3.36, "gap_type": "direct", "valence_top_at": "Γ", "conduction_bottom_at": "Γ", "least_direct_gap_eV": 3.36, "band_gap_with_spin_orbit_eV": 3.32}, "structure": {"cell": {"a": 7.366, "b": 8.04, "c": 10.269}, "sites": [["Rb", "4e", 0, 0.25, 0.5958], ["Sr", "4a", 0, 0, 0], ["Rh", "4c", 0.25, 0.25, 0.25], ["F", "4e", 0, 0.25, 0.1757], ["F", "4e", 0, 0.25, 0.8785], ["F", "16j", 0.2111, 0.0763, 0.3827]], "relaxed_in": "r²SCAN", "starting_structure": "a calculated one from the Alexandria database"}, "ground_state": {"method": "r²SCAN", "program": "dft", "energy_above_hull_meV_per_atom": 34, "band_gap_eV": 1.5, "magnetic_order": "none"}, "notes_on_the_results": {"notes": ["The valence bands are as high at the zone-boundary point k = (0, 0, 1), to within 0.01 eV.", "The gap with spin–orbit coupling is HSE06's, less the 0.04 eV that the coupling takes from the gap in r²SCAN on this structure."]}, "run_times": {"this_property": ["HSE06 single point with band energies (18 atoms, 3×3×3 k-mesh, bands at 5 k-points): 41 s on 16 vCPUs (Intel Xeon).", "r²SCAN+SOC single point with band energies (18 atoms, 3×3×3 k-mesh, with a search for the band edges over many further k-points): 10 s on 16 vCPUs (Intel Xeon).", "Together these used 14 vCPU-minutes.", "Of these, the runs added for a study of the band edges with spin–orbit coupling (methods run: r²SCAN+SOC) used 2.7 vCPU-minutes.", "A calculation may also rest on runs that weren't added for it."]}}